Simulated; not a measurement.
{"material": "amorphous SiO₂/largely crystalline HfO₂ with an oxide layer of 50% In and 50% Th", "family": "dipole layers between amorphous silica and largely crystalline hafnia", "design": {"dopant": "Th", "codopant": "In", "share": 50}, "added_cations_1e14_per_cm2": {"In": 3.63, "Th": 3.63}, "method": "Learned potentials made this structure. NEP89 quenched the two films, and PET-MAD relaxed them, and then, with every mass set to 25 u, melted the middle of the stack at 5000 K, held it at 3200 K for 4.5 ps, cooled it to 1400 K in 9 ps and then to 100 K, and relaxed it. r²SCAN at 500 eV (PAW, Γ point, dipole correction) then relaxed it for up to 12 steps, towards 0.12 eV/Å. Atoms tagged 0 stayed where the potentials put them, and those tagged 2 moved as one body. The undoped stacks' and crystalline oxides' values were calculated beforehand in the DFT code, with the same PAW files. A threshold shift is the vacuum step of a blank, which is the same stack with a layer of HfO₂, less this stack's.", "check_against_measurements": "This method missed its check: for six elements, differences between mean shifts were 0.32 V off, where 0.25 was allowed and predicting no change gives 0.44. That supports a large change's direction, and not its size. The other quantities are unchecked. No measured shift was compared for In. No measured shift was compared for Th.", "limits": "There is no silicon channel, gate metal or fixed charge, and the layer was put at the interface by hand. The potentials have no explicit long-range electrostatics. PET-MAD's energies favour large dipoles more than r²SCAN's do, so it probably exaggerates differences between layers. The slab's free faces can set its gap. The melt's height is fixed by an assumed volume for each oxide, which the added thickness mostly repeats.", "note": "This is one small glass. Its step scatters from glass to glass by 0.6 to 1.2 V, depending on the layer, so only the mean of many is a prediction. A state's shares are as the DFT code divides it among the atoms, and another division would give other shares.", "zero_of_the_shifts": "The blank only adds HfO₂ to HfO₂, which should shift nothing, yet its vacuum step lies 0.26 ± 0.05 V from that of the stack with no layer, for an unknown cause. So the zero of these shifts is unsure by about that much, and those from the blank were mostly more negative than the measured ones. This layer's mean shift is negative from the blank and positive from the stack with no layer, so the calculation doesn't show which way it moves a threshold.", "threshold_shift_of_all_cells_V": {"mean": -0.2, "standard_error": 0.065, "cells": 126, "mean_from_the_stack_with_no_layer": 0.063}, "r2SCAN": {"vacuum_step_hafnia_less_silica_eV": -1.431, "slab_gap_eV": 3.297, "highest_filled_state_shares": {"Si": 0.01, "O": 0.94, "Hf": 0.02, "Th": 0.03, "In": 0.01}, "lowest_empty_state_shares": {"Si": 0.03, "O": 0.52, "Hf": 0.06, "Th": 0.07, "In": 0.32}, "threshold_shift_V": -0.481, "largest_force_left_eV_per_angstrom": 0.084, "dopants": {"In": {"effective_coordination_number": 5.15, "oxygen_bond_angstrom": 2.186, "share_of_its_oxygens_on_Si": 0.32, "share_of_its_oxygens_on_Hf": 0.68}, "Th": {"effective_coordination_number": 5.79, "oxygen_bond_angstrom": 2.352, "share_of_its_oxygens_on_Si": 0.45, "share_of_its_oxygens_on_Hf": 0.59}}, "Si_O_Si_bridges": 40, "oxygens_on_one_Si": 16, "O_O_bonds": 0}, "structure_from_the_learned_potentials": {"cell_angstrom": [10.5, 10.5, 29.0], "elements": "Si Si O O O O Si Si O Si Si Si O O Si O O O O O Si Si Si O Si Si O O Si Si O Si O O O O O Si Si O O O O O O O O O O O Si O Si O O O Si O O O Si O O O O O O O O Si Si O O O O O O O O Hf Hf O Hf Hf O O Hf O O Hf Hf O O O Hf O O O O O O O Hf O O Hf Hf Hf Hf O O Hf Hf O O O Hf Hf O O O O O O Hf O O Hf Hf O O O O Hf O O Hf O O O Hf O Hf O O Th Th O O O In In O O O In O O O In O Th O O O Th", "tags": "0101000101110111110101010110000011101111000110111011010110100001100110101222221122222221122112121212111111122221122122211121221212122111112211111111111111111111111111", "positions_angstrom": [[0.085, 1.847, 6.091], [1.11, 8.221, 9.116], [5.733, 1.923, 8.753], [1.453, 2.951, 11.19], [9.48, 2.924, 5.459], [9.494, 8.159, 6.03], [8.336, 3.964, 6.086], [2.569, 10.097, 11.259], [6.788, 7.422, 5.801], [2.981, 2.499, 10.946], [6.895, 1.676, 9.888], [5.005, 6.522, 17.079], [6.843, 3.628, 5.512], [2.83, 6.753, 11.78], [4.143, 7.616, 11.25], [5.69, 2.439, 14.099], [4.538, 7.756, 9.641], [8.999, 0.11, 12.036], [8.656, 5.58, 5.982], [7.759, 6.451, 13.353], [0.212, 9.227, 6.382], [0.151, 3.912, 11.206], [4.4, 2.756, 8.358], [9.68, 3.641, 12.522], [8.275, 7.118, 6.462], [8.774, 7.492, 9.534], [1.701, 9.23, 10.208], [4.267, 8.167, 5.019], [3.259, 9.254, 5.769], [3.869, 7.798, 8.138], [1.657, 8.867, 5.658], [5.261, 3.991, 5.773], [1.819, 9.427, 14.719], [7.951, 6.62, 10.653], [0.485, 8.013, 12.276], [4.216, 2.88, 5.148], [6.08, 6.464, 15.823], [2.71, 0.125, 15.353], [7.11, 7.066, 11.996], [3.638, 3.299, 9.682], [1.594, 2.156, 5.541], [10.28, 0.24, 5.895], [2.362, 7.375, 8.566], [3.815, 9.144, 11.744], [3.148, 0.936, 10.538], [8.092, 7.309, 8.083], [8.341, 1.574, 9.133], [3.801, 2.773, 12.309], [7.068, 2.659, 11.172], [3.715, 9.208, 7.34], [4.046, 2.534, 13.885], [8.611, 9.058, 9.903], [5.203, 6.975, 5.698], [3.158, 3.509, 14.799], [8.313, 3.641, 7.667], [7.318, 8.67, 12.164], [7.909, 9.779, 11.148], [0.012, 2.103, 7.692], [10.378, 7.222, 9.501], [4.516, 6.73, 7.138], [3.172, 1.799, 5.818], [5.078, 5.465, 5.073], [3.427, 1.845, 7.429], [0.613, 5.449, 11.356], [9.875, 3.63, 9.806], [3.462, 0.288, 5.262], [4.916, 3.97, 7.385], [3.527, 6.493, 16.459], [6.702, 0.219, 10.624], [9.313, 2.744, 8.56], [1.261, 6.594, 12.318], [0.502, 9.185, 8.0], [5.409, 2.797, 16.798], [4.308, 4.278, 22.168], [1.831, 2.522, 23.926], [4.64, 6.027, 23.98], [9.89, 2.52, 23.98], [1.832, 6.025, 23.926], [2.546, 6.018, 20.255], [9.302, 5.924, 18.006], [3.197, 9.524, 22.453], [7.08, 9.526, 23.924], [5.785, 7.773, 23.554], [0.534, 4.27, 23.555], [4.308, 0.775, 22.169], [1.78, 7.775, 21.967], [0.533, 7.771, 23.554], [0.086, 7.367, 18.634], [0.938, 6.042, 13.864], [0.536, 0.771, 23.556], [8.448, 9.523, 22.453], [6.984, 10.152, 14.501], [8.077, 7.733, 18.031], [9.56, 0.772, 22.168], [4.213, 2.42, 18.492], [7.03, 7.771, 21.967], [5.471, 0.633, 18.195], [1.831, 9.523, 23.926], [2.906, 9.496, 20.336], [7.082, 6.026, 23.927], [10.15, 0.82, 18.588], [8.038, 3.702, 14.742], [9.564, 2.808, 18.832], [8.287, 10.328, 16.958], [5.661, 2.812, 19.767], [1.66, 7.832, 19.871], [1.819, 4.172, 19.86], [3.197, 6.027, 22.453], [5.783, 0.774, 23.555], [4.639, 9.524, 23.98], [7.078, 2.523, 23.925], [0.051, 9.717, 13.26], [10.165, 0.72, 16.336], [9.891, 6.021, 23.978], [1.78, 4.274, 21.97], [9.727, 0.867, 14.397], [8.447, 2.521, 22.454], [8.448, 6.022, 22.452], [4.637, 2.527, 23.981], [8.128, 9.51, 20.16], [3.078, 2.593, 20.345], [8.216, 6.044, 20.086], [9.558, 4.27, 22.169], [8.178, 2.408, 20.229], [3.198, 2.526, 22.453], [7.03, 0.773, 21.968], [0.549, 2.517, 20.186], [5.782, 4.275, 23.556], [9.466, 9.26, 18.571], [7.028, 4.275, 21.97], [8.025, 4.208, 18.116], [1.78, 0.776, 21.968], [9.559, 7.773, 22.166], [6.704, 7.774, 19.795], [0.684, 5.463, 16.623], [2.683, 3.698, 18.039], [4.086, 9.54, 18.579], [5.335, 7.884, 17.974], [4.309, 7.776, 22.166], [9.89, 9.521, 23.979], [1.42, 0.705, 19.91], [10.496, 4.622, 19.068], [6.65, 4.602, 19.817], [5.524, 9.4, 20.044], [8.754, 6.077, 16.03], [7.966, 2.082, 13.129], [7.751, 8.158, 15.435], [0.3, 9.382, 16.986], [2.893, 0.795, 18.519], [2.584, 8.223, 18.16], [1.646, 3.591, 16.212], [6.778, 4.414, 16.257], [5.566, 5.209, 17.93], [0.38, 9.454, 20.085], [5.481, 6.909, 11.89], [6.71, 0.771, 19.931], [1.708, 1.232, 16.0], [5.62, 6.184, 20.291], [1.591, 0.132, 12.409], [9.396, 5.282, 14.094], [10.209, 2.722, 16.831], [5.847, 0.776, 15.885], [9.72, 8.458, 14.677], [3.862, 9.988, 16.366], [3.739, 0.948, 14.36], [1.52, 7.461, 16.155]]}, "structure_after_r2SCAN": {"cell_angstrom": [10.5, 10.5, 29.0], "elements": "Si Si O O O O Si Si O Si Si Si O O Si O O O O O Si Si Si O Si Si O O Si Si O Si O O O O O Si Si O O O O O O O O O O O Si O Si O O O Si O O O Si O O O O O O O O Si Si O O O O O O O O Hf Hf O Hf Hf O O Hf O O Hf Hf O O O Hf O O O O O O O Hf O O Hf Hf Hf Hf O O Hf Hf O O O Hf Hf O O O O O O Hf O O Hf Hf O O O O Hf O O Hf O O O Hf O Hf O O Th Th O O O In In O O O In O O O In O Th O O O Th", "tags": "0101000101110111110101010110000011101111000110111011010110100001100110101222221122222221122112121212111111122221122122211121221212122111112211111111111111111111111111", "positions_angstrom": [[0.085, 1.847, 6.091], [1.144, 8.259, 9.118], [5.733, 1.923, 8.753], [1.464, 2.938, 11.154], [9.48, 2.924, 5.459], [9.494, 8.159, 6.03], [8.336, 3.964, 6.086], [2.674, 10.159, 11.199], [6.788, 7.422, 5.801], [3.016, 2.585, 10.905], [6.899, 1.694, 9.873], [4.902, 6.874, 16.853], [6.843, 3.628, 5.512], [2.907, 6.773, 11.727], [4.196, 7.646, 11.212], [5.794, 2.696, 13.966], [4.577, 7.79, 9.611], [9.057, 0.104, 11.972], [8.656, 5.58, 5.982], [7.807, 6.396, 13.274], [0.212, 9.227, 6.382], [0.201, 3.956, 11.159], [4.4, 2.756, 8.358], [9.743, 3.739, 12.482], [8.275, 7.118, 6.462], [8.799, 7.515, 9.508], [1.808, 9.304, 10.137], [4.267, 8.167, 5.019], [3.259, 9.254, 5.769], [3.869, 7.798, 8.138], [1.657, 8.867, 5.658], [5.261, 3.991, 5.773], [1.96, 9.632, 14.604], [7.994, 6.604, 10.602], [0.605, 8.053, 12.221], [4.216, 2.88, 5.148], [5.837, 6.968, 15.506], [2.838, 0.398, 15.17], [7.158, 7.019, 11.925], [3.61, 3.374, 9.615], [1.594, 2.156, 5.541], [10.28, 0.24, 5.895], [2.362, 7.375, 8.566], [3.886, 9.176, 11.715], [3.286, 1.017, 10.552], [8.092, 7.309, 8.083], [8.349, 1.563, 9.131], [3.871, 3.035, 12.19], [7.066, 2.746, 11.088], [3.715, 9.208, 7.34], [4.153, 2.781, 13.753], [8.548, 9.063, 9.881], [5.203, 6.975, 5.698], [3.293, 3.78, 14.671], [8.313, 3.641, 7.667], [7.396, 8.639, 12.202], [7.921, 9.793, 11.153], [0.012, 2.103, 7.692], [10.4, 7.284, 9.527], [4.516, 6.73, 7.138], [3.172, 1.799, 5.818], [5.078, 5.465, 5.073], [3.427, 1.845, 7.429], [0.72, 5.48, 11.232], [9.886, 3.644, 9.785], [3.462, 0.288, 5.262], [4.916, 3.97, 7.385], [3.366, 6.7, 16.396], [6.717, 0.26, 10.685], [9.313, 2.744, 8.56], [1.337, 6.606, 12.235], [0.502, 9.185, 8.0], [5.425, 3.16, 16.634], [4.306, 4.684, 21.934], [1.83, 2.929, 23.692], [4.639, 6.434, 23.746], [9.889, 2.927, 23.746], [1.83, 6.431, 23.692], [2.513, 6.439, 20.018], [9.189, 6.338, 17.866], [3.196, 9.931, 22.219], [7.079, 9.932, 23.69], [5.784, 8.18, 23.32], [0.532, 4.676, 23.321], [4.306, 1.182, 21.935], [1.778, 8.182, 21.733], [0.531, 8.177, 23.32], [0.067, 7.765, 18.351], [1.051, 6.02, 13.76], [0.535, 1.177, 23.322], [8.447, 9.93, 22.218], [7.097, 10.426, 14.375], [8.032, 8.214, 17.791], [9.559, 1.178, 21.934], [4.194, 2.802, 18.287], [7.029, 8.177, 21.733], [5.441, 1.029, 18.065], [1.83, 9.929, 23.692], [2.893, 9.886, 20.112], [7.08, 6.432, 23.693], [10.303, 1.245, 18.355], [8.153, 3.756, 14.74], [9.597, 3.2, 18.589], [8.244, 11.204, 16.99], [5.639, 3.215, 19.574], [1.612, 8.249, 19.636], [1.799, 4.589, 19.628], [3.195, 6.433, 22.219], [5.781, 1.18, 23.321], [4.638, 9.93, 23.746], [7.076, 2.929, 23.69], [0.136, 9.802, 13.16], [10.28, 1.201, 16.122], [9.889, 6.428, 23.744], [1.779, 4.68, 21.736], [9.831, 1.007, 14.215], [8.446, 2.927, 22.22], [8.446, 6.428, 22.218], [4.636, 2.934, 23.747], [8.129, 9.921, 19.963], [3.056, 2.984, 20.114], [8.209, 6.456, 19.828], [9.556, 4.676, 21.935], [8.212, 2.801, 20.019], [3.196, 2.932, 22.218], [7.028, 1.179, 21.734], [0.549, 2.946, 19.971], [5.781, 4.681, 23.322], [9.428, 9.741, 18.335], [7.026, 4.682, 21.736], [8.027, 4.528, 17.963], [1.779, 1.182, 21.734], [9.557, 8.179, 21.932], [6.666, 8.157, 19.548], [0.387, 5.83, 16.256], [2.693, 4.13, 17.826], [4.078, 9.915, 18.369], [5.22, 8.206, 17.799], [4.307, 8.182, 21.932], [9.889, 9.928, 23.745], [1.444, 1.128, 19.679], [10.492, 5.053, 18.831], [6.644, 4.958, 19.599], [5.527, 9.777, 19.825], [8.412, 6.255, 15.926], [8.036, 2.216, 13.009], [7.652, 8.243, 14.916], [0.13, 9.783, 16.686], [2.89, 1.189, 18.28], [2.496, 8.693, 17.914], [1.758, 4.167, 15.965], [6.792, 4.713, 16.059], [5.634, 5.612, 17.652], [0.358, 9.863, 19.833], [5.536, 6.928, 11.839], [6.781, 1.17, 19.681], [1.79, 1.473, 15.77], [5.622, 6.547, 20.061], [1.647, 0.202, 12.301], [9.557, 5.334, 14.268], [10.399, 3.184, 16.613], [6.082, 1.13, 15.85], [9.795, 8.46, 14.543], [4.01, 10.337, 16.197], [3.815, 1.197, 14.13], [1.412, 7.855, 16.022]]}, "run_times": ["melt and quench of 2 cells with the learned potential PET-MAD, 64 runs (166 atoms): 2,127 to 7,478 s each on 4 vCPUs (AMD EPYC, Intel Xeon).", "r²SCAN relaxation, 128 runs (166 atoms): 109 to 1,569 s each on 16 vCPUs (AMD EPYC, Intel Xeon).", "HSE06 single point, 4 runs (166 atoms): 486 to 1,029 s each on 16 vCPUs (AMD EPYC, Intel Xeon)."]}